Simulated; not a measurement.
{"material": "amorphous Si₃N₄", "defect": "Ba in place of Si", "method": "These results are calculated by density functional theory, in the hybrid HSE06 unless a key names another functional. The film is modelled by 6 periodic cells, with no surface, which were chosen from 32 for a low energy, a wide gap and few dangling bonds. First learned NEP potentials quenched them from the melt at about 20 K/ps and a chosen density, with springs against gas molecules, and the learned PET-MAD-S 1.6 annealed those. r²SCAN then aged each by keeping whichever of over 100 local disturbances lowered it, and r²SCAN+rVV10 relaxed it to zero stress. Plain r²SCAN then relaxed its atoms once more. Each site is a random Si atom of a cell. The film only relaxes about the defect, and isn't melted or annealed with it, so an impurity that was there during growth may be bonded otherwise. Our plane-wave PAW DFT code relaxed each charge at fixed volume and spin, first in r²SCAN (500 eV) from distorted starts and from the neighbouring charges' structures, and then in HSE06 (450 eV) from the best of those, at Γ. Spin–orbit coupling and zero-point motion are left out. Charged cells have Kumagai and Oba's correction, and vertical levels that of Gake et al., both in our own code, with the film's dielectric constants from perturbation theory in r²SCAN, at Γ in one to three of its cells.", "known_error": "In our tests, mostly on vacancies, H and main-group guests in oxides and nitrides, a site's thermodynamic level in HSE06 moved by 0.05 eV in VASP at the same structures (root mean square), by 0.2 in a cell four times as large, and by 0.2 with 60% more starts, which moved a mean of six sites by 0.1. Most hardly moved, and a few by 1 eV or more. Those starts moved HSE06's vertical levels by 0.4 eV, and formation energies in both HSE06 and r²SCAN by 0.2, apart from two sites in Si₃N₄. Where we compared them, HSE06's gaps of such cells lay from about 1.5 eV under measured ones (SiO₂ and AlN) to about 1 over (Nb₂O₅), so whether a level near an edge is in a real film's gap isn't settled.", "check_against_measurements": "We found no measured level of an identified defect in an amorphous nitride. In HSE06, eleven vertical levels in amorphous oxides were 0.9 eV from measured absorption, photoemission and detrapping energies (root mean square), which misses our bar of 0.6, though an absorption also has the attraction that these leave out. The error in a change was 1.2 eV, against 2.1 for predicting none. HSE06's thermodynamic levels in two silicate glasses failed against redox potentials in melts: under 80% of pairs were in order, and changes were worse than predicting none. A melt compensates each charge and these cells don't, and the errors follow the defect's charge, by about 1 eV for each unit.", "warnings": [], "definitions": "A level is the Fermi level at which two relaxed charges are equal in energy, whatever barrier lies between them. A vertical level keeps the atoms of its first charge, and has no attraction between electron and hole. Each method's edges are its own highest filled and lowest empty levels of the same cell with nothing added. They can be tail states, and they and the film's own traps can lie on the miscoordinated atoms that a fast quench leaves. U is the level at which a charge gains an electron less that at which it loses one. It is given only at sites where every carrier is on or beside the defect, and the spin on the Ba changes in both steps with no bond between anions made or broken, so its mean needn't be the difference of the mean levels. A carrier counts as spread if under about half of it lies in a sphere of 15 atoms' volume. So small a cell can't hold a shallow, hydrogen-like state. A state with no unpaired electron is spin-restricted. Each method has its own state of each charge, which is the lowest that it found, except that one with a spread carrier has to be 0.7 eV lower to count, and one with a carrier trapped elsewhere 0.5 eV. Charges that weren't tried can be lower, as the film itself can trap further carriers. A bond is any contact within 0.45 Å of the covalent radii's sum that no third atom bridges at over 80°. Formation energies have the Fermi level at the method's own valence edge, and exchange atoms with bcc Ba and Si. They leave out what the glass itself gained, where undoing the defect shows a gain. If the Ba held all the change, its formal valence would be the charge plus 4. An atom's spin or share is that in its Voronoi cell.", "charges_tried": ["0", "−1", "−2"], "site": "5 of 6", "place_angstrom": [6.44, 10.62, 7.35], "bonds_of_the_Si_that_was_there_in_r2scan": "N at 1.70, N at 1.75, N at 1.75, N at 1.78 Å", "the_host_cells_atoms_by_number_of_bonds_in_r2scan": {"N": {"3": 62, "4": 2}, "Si": {"4": 46, "5": 2}}, "structure_before_relaxing_made_from_the_r2scan_host": {"lattice_angstrom": [[10.525, -0.231, 0.111], [-0.231, 10.888, -0.115], [0.111, -0.115, 10.634]], "positions_angstrom": {"N1": [6.14, 2.13, 5.63], "N2": [4.15, 8.65, 9.41], "N3": [0.0, 9.87, 6.11], "N4": [9.1, 1.1, 1.69], "N5": [2.66, 4.14, 2.03], "N6": [0.7, 3.73, 5.88], "N7": [0.6, 5.98, 2.21], "N8": [2.1, 9.37, 7.78], "N9": [10.3, 8.04, 4.06], "N10": [5.44, 8.87, 4.57], "N11": [0.12, 5.37, 7.87], "N12": [2.52, 6.54, 8.42], "N13": [10.25, 6.74, 10.46], "N14": [2.95, 8.1, 3.12], "N15": [2.86, 10.4, 5.28], "N16": [4.92, 2.4, 8.09], "N17": [0.61, 7.28, 6.35], "N18": [9.26, -0.08, 9.71], "N19": [9.66, 2.34, 9.97], "N20": [4.09, 3.38, 10.2], "N21": [3.01, 10.22, 1.38], "N22": [3.93, 6.18, 0.25], "N23": [1.98, 7.76, 0.43], "N24": [7.97, 9.68, 3.12], "N25": [8.22, 8.2, 5.68], "N26": [0.35, 0.19, 3.72], "N27": [6.12, 10.61, 1.55], "N28": [1.26, 1.12, 6.49], "N29": [5.15, 4.62, 6.05], "N30": [10.47, 2.83, 3.38], "N31": [7.03, 5.16, 3.85], "N32": [1.1, 1.26, 0.99], "N33": [8.49, 5.02, 9.68], "N34": [3.44, 2.35, 5.84], "N35": [2.41, 1.85, 3.49], "N36": [1.78, 5.57, 4.56], "N37": [8.13, 8.81, 0.47], "N38": [6.83, 9.54, 8.66], "N39": [6.42, 5.4, 0.99], "N40": [5.69, 7.95, 1.97], "N41": [5.95, 7.3, 7.39], "N42": [8.55, 3.98, 1.61], "N43": [3.24, 7.78, 5.89], "N44": [8.38, 3.35, 5.62], "N45": [6.32, 7.19, 10.03], "N46": [8.67, 6.76, 2.26], "N47": [4.72, 10.14, 7.23], "N48": [7.15, 2.58, 10.06], "N49": [4.84, 0.74, 3.73], "N50": [4.03, 1.66, 1.36], "N51": [7.44, 1.88, 3.26], "N52": [3.21, 0.65, 9.47], "N53": [7.64, 5.71, 6.67], "N54": [7.04, 10.66, 5.75], "N55": [5.97, 4.81, 8.76], "N56": [2.23, 3.36, 8.13], "N57": [9.67, 5.49, 4.77], "N58": [7.55, 1.21, 7.78], "N59": [4.93, 3.42, 3.47], "N60": [4.44, 6.27, 3.86], "N61": [1.66, 4.91, 10.36], "N62": [8.75, 7.65, 8.43], "N63": [0.15, 9.09, 1.59], "N64": [9.34, 1.27, 5.51], "Si65": [6.0, 5.54, 7.22], "Si66": [1.6, 10.38, 6.49], "Si67": [8.34, 9.19, 9.41], "Si68": [9.95, 9.41, 3.14], "Si69": [3.11, 4.68, 0.42], "Si70": [2.07, 8.8, 1.75], "Si71": [3.39, 1.04, 4.69], "Si72": [2.76, 0.76, 0.57], "Si73": [5.68, 3.25, 9.38], "Si74": [6.94, 5.61, 9.91], "Si75": [1.4, 4.75, 3.05], "Si76": [4.68, 0.23, 2.08], "Si77": [8.56, 3.54, 10.53], "Si78": [7.62, 5.35, 2.2], "Si79": [7.73, 0.42, 2.46], "Si80": [8.31, 1.43, 9.26], "Si81": [0.03, 0.45, 5.46], "Si82": [3.52, 10.02, 8.53], "Si83": [10.05, 1.04, 0.24], "Si84": [0.92, 6.4, 0.55], "Si85": [4.72, 7.88, 3.34], "Si86": [3.43, 2.38, 8.95], "Si87": [5.4, 6.75, 0.8], "Si88": [5.9, 2.08, 3.99], "Si89": [7.67, 7.37, 7.05], "Si90": [4.92, 2.91, 6.47], "Si91": [7.75, 1.63, 6.09], "Si92": [7.14, 9.31, 4.81], "Si93": [3.21, 7.25, 9.87], "Si94": [9.61, 6.15, 8.97], "Si95": [9.91, 2.84, 5.18], "Si96": [3.59, 2.8, 2.58], "Si97": [9.41, 7.81, 1.01], "Si98": [4.15, 9.3, 5.74], "Si99": [8.1, 4.95, 5.23], "Si100": [0.47, 5.53, 5.91], "Si101": [5.34, 4.91, 4.3], "Si102": [8.87, 2.61, 2.54], "Si103": [2.08, 7.7, 7.17], "Si104": [0.91, 1.52, 2.78], "Si105": [9.96, 6.51, 3.39], "Si106": [2.89, 6.87, 4.43], "Si107": [6.92, 9.07, 1.65], "Si108": [1.61, 4.97, 8.63], "Si109": [10.02, 8.13, 5.72], "Si110": [5.72, 8.21, 8.82], "Si111": [1.89, 2.71, 6.55], "Ba112": [6.44, 10.62, 7.35]}}, "gap_in_hse06_ev": 4.1, "gap_in_r2scan_ev": 3.12, "levels": [{"charges": "0/−1", "above_valence_edge_in_hse06_ev": 1.39, "below_conduction_edge_in_hse06_ev": 2.71, "above_valence_edge_in_r2scan_ev": 0.23, "notes_on_hse06": ["Here the spin changes on the atoms beside the Ba, and hardly on the Ba itself."]}, {"charges": "−1/−2", "above_valence_edge_in_hse06_ev": 1.11, "below_conduction_edge_in_hse06_ev": 3.0, "above_valence_edge_in_r2scan_ev": 0.82, "notes_on_hse06": ["Here the spin changes on the atoms beside the Ba, and hardly on the Ba itself."]}, {"charges": "0/−2", "above_valence_edge_in_hse06_ev": 1.25, "below_conduction_edge_in_hse06_ev": 2.86, "above_valence_edge_in_r2scan_ev": 0.53}], "vertical_levels": [{"from_charge": "−1", "to_charge": "−2", "above_valence_edge_in_hse06_ev": 2.19, "below_conduction_edge_in_hse06_ev": 1.91}], "states_in_hse06": [{"charge": "0", "unpaired_electrons": 0, "carriers": "on or beside the defect", "lowest_of_the_charges_tried_at_fermi_levels": "below 1.25 eV", "formation_energy_in_r2scan_ev": 4.32, "bonds_of_the_added_Ba": "N at 2.52, N at 2.73, N at 2.76, N at 2.81, N at 2.84, N at 2.96, N at 3.03, N at 3.21 Å", "new_bonds_between_anions": ["N38–N45 at 1.47 Å"], "other_minima": [{"uncorrected_energy_over_this_in_hse06_ev": 0.31, "unpaired_electrons": 2, "carriers": "some trapped elsewhere in the film"}], "unpaired_electrons_tried_in_either_method": [0, 2], "starts": {"HSE06": 3, "r²SCAN": 30}, "largest_force_ev_per_angstrom": 0.008, "relaxed_positions_of_atoms_that_moved_over_0.15_angstrom": {"N1": [6.3, 2.2, 5.7], "N3": [-0.14, 9.9, 6.05], "N8": [1.88, 9.37, 7.79], "N18": [9.44, -0.29, 9.68], "N30": [10.72, 2.88, 3.27], "N31": [6.9, 5.42, 3.71], "N38": [6.67, 8.78, 9.33], "N39": [6.53, 5.66, 0.83], "N41": [5.98, 7.26, 7.22], "N44": [8.62, 3.64, 4.36], "N45": [6.41, 7.44, 9.9], "N47": [4.62, 9.77, 7.34], "N48": [6.87, 2.86, 10.25], "N51": [7.27, 1.86, 3.15], "N53": [7.62, 5.53, 6.54], "N54": [7.11, 10.53, 5.84], "N55": [5.9, 5.02, 8.72], "N57": [9.66, 5.83, 4.9], "N58": [7.98, 1.55, 7.84], "N64": [9.22, 1.45, 5.43], "Si67": [8.41, 8.94, 9.48], "Si73": [5.6, 3.5, 9.41], "Si74": [7.04, 5.75, 9.77], "Si77": [8.41, 3.46, 10.5], "Si80": [9.16, 1.19, 8.82], "Si81": [-0.13, 0.52, 5.44], "Si82": [3.3, 9.94, 8.52], "Si83": [10.04, 0.99, 0.42], "Si87": [5.44, 6.93, 0.68], "Si89": [7.71, 7.22, 6.96], "Si91": [7.66, 1.21, 6.23], "Si95": [9.98, 2.89, 4.96], "Si99": [8.1, 5.12, 4.94], "Si102": [8.71, 2.83, 2.77], "Si110": [5.36, 8.46, 8.26], "Ba112": [5.95, 11.4, 9.53]}}, {"charge": "−1", "unpaired_electrons": 1, "carriers": "on or beside the defect", "formation_energy_in_r2scan_ev": 4.55, "correction_included_in_hse06_ev": -0.1, "bonds_of_the_added_Ba": "N at 2.50, N at 2.51, N at 2.77, N at 2.79, N at 2.80, N at 2.88, N at 3.06, N at 3.11 Å", "atoms_with_most_spin": [{"atom": "N38", "spin": 0.6, "from_the_added_atom_angstrom": 2.5, "bonds": "Si at 1.67, Si at 1.72, Ba at 2.51 Å"}, {"atom": "N45", "spin": 0.27, "from_the_added_atom_angstrom": 4.2, "bonds": "Si at 1.73, Si at 1.76, Si at 1.85 Å"}], "other_minima": [{"uncorrected_energy_over_this_in_hse06_ev": -0.33, "unpaired_electrons": 1, "carriers": "some trapped elsewhere in the film"}, {"uncorrected_energy_over_this_in_hse06_ev": 0.17, "unpaired_electrons": 1}], "unpaired_electrons_tried_in_either_method": [1], "starts": {"HSE06": 3, "r²SCAN": 16}, "largest_force_ev_per_angstrom": 0.024, "relaxed_positions_of_atoms_that_moved_over_0.15_angstrom": {"N1": [6.32, 2.23, 5.72], "N8": [1.91, 9.35, 7.81], "N18": [9.6, -0.26, 9.71], "N30": [10.72, 2.88, 3.28], "N31": [6.91, 5.42, 3.72], "N38": [6.92, 9.37, 8.81], "N39": [6.52, 5.63, 0.86], "N41": [6.0, 7.27, 7.21], "N44": [8.62, 3.63, 4.37], "N45": [6.22, 7.31, 9.81], "N47": [4.65, 9.68, 7.39], "N48": [6.86, 2.9, 10.25], "N51": [7.28, 1.84, 3.16], "N53": [7.64, 5.54, 6.54], "N55": [5.89, 4.97, 8.68], "N57": [9.67, 5.83, 4.88], "N58": [7.96, 1.44, 7.86], "N64": [9.25, 1.47, 5.49], "Si67": [8.45, 9.01, 9.38], "Si73": [5.58, 3.5, 9.4], "Si74": [6.98, 5.72, 9.78], "Si77": [8.41, 3.48, 10.5], "Si80": [9.15, 1.17, 8.86], "Si81": [-0.11, 0.52, 5.45], "Si82": [3.35, 9.9, 8.52], "Si83": [10.06, 1.0, 0.42], "Si87": [5.42, 6.88, 0.67], "Si91": [7.66, 1.21, 6.23], "Si95": [9.98, 2.9, 4.98], "Si99": [8.11, 5.12, 4.95], "Si102": [8.72, 2.81, 2.77], "Si110": [5.55, 8.39, 8.47], "Ba112": [5.84, 11.47, 9.63]}}, {"charge": "−2", "unpaired_electrons": 0, "lowest_of_the_charges_tried_at_fermi_levels": "above 1.25 eV", "formation_energy_in_r2scan_ev": 5.37, "correction_included_in_hse06_ev": 0.18, "bonds_of_the_added_Ba": "N at 2.43, N at 2.52, N at 2.76, N at 2.83, N at 2.85, N at 2.91, N at 3.02, N at 3.19, N at 3.28 Å", "unpaired_electrons_tried_in_either_method": [0], "starts": {"HSE06": 2, "r²SCAN": 9}, "largest_force_ev_per_angstrom": 0.014, "relaxed_positions_of_atoms_that_moved_over_0.15_angstrom": {"N1": [6.33, 2.25, 5.72], "N8": [1.91, 9.35, 7.81], "N18": [9.61, -0.24, 9.72], "N30": [10.74, 2.89, 3.28], "N31": [6.91, 5.42, 3.74], "N38": [7.0, 9.46, 8.63], "N39": [6.48, 5.56, 0.9], "N44": [8.64, 3.64, 4.37], "N45": [6.24, 7.26, 9.88], "N47": [4.64, 9.71, 7.38], "N48": [6.87, 2.86, 10.26], "N51": [7.28, 1.84, 3.15], "N53": [7.64, 5.56, 6.54], "N54": [7.08, 10.66, 5.56], "N55": [5.9, 4.93, 8.68], "N57": [9.67, 5.84, 4.88], "N58": [8.03, 1.53, 7.82], "N62": [8.81, 7.52, 8.38], "N64": [9.28, 1.47, 5.44], "Si67": [8.4, 9.04, 9.35], "Si73": [5.59, 3.46, 9.41], "Si77": [8.41, 3.48, 10.51], "Si80": [9.17, 1.19, 8.86], "Si82": [3.38, 9.88, 8.52], "Si83": [10.06, 1.01, 0.41], "Si87": [5.42, 6.85, 0.68], "Si91": [7.69, 1.23, 6.21], "Si95": [10.0, 2.9, 4.96], "Si99": [8.11, 5.12, 4.96], "Si102": [8.71, 2.81, 2.78], "Si110": [5.67, 8.4, 8.55], "Ba112": [5.88, 11.42, 9.53]}}]}